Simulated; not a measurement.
{"formula": "AgCuPtO4", "space_group": "Imma", "property": "magnetocrystalline anisotropy and orbital moments", "method": {"name": "r²SCAN with spin–orbit coupling, by second variation with a local stand-in for r²SCAN's exchange–correlation kernel in the spins' response", "program": "dft", "known_error": "On 20 ferromagnetic metals in our tests, given their measured structures and orders, it had the measured easy direction for 15 and the anisotropy constant within a factor of two for 10, but another order can reverse its sign."}, "notes": ["These values belong to the calculated collinear order, which may well not be the real one, and another order would have others.", "The finest k-mesh has 1,960 points, with 101 empty bands and a smearing of 0.1 eV.", "An element's sites are numbered as they come in the structure.", "The remaining notes are on the crystal's structure and ground state.", "r²SCAN+U can choose the wrong magnetic order, or give one to a crystal that really has none."], "caution": "Some of these results are doubtful; see the notes after them.", "structure": {"cell": {"a": 5.61, "b": 6.224, "c": 9.767}, "sites": [["Ag", "4e", 0, 0.25, 0.67], ["Cu", "4c", 0.25, 0.25, 0.25], ["Pt", "4a", 0, 0, 0], ["O", "8h", 0, 0.0453, 0.2027], ["O", "8i", 0.2254, 0.25, 0.9934]], "relaxed_in": "r²SCAN+U (U = 3 eV on Cu)", "starting_structure": "a calculated one from the Alexandria database"}, "values": {"anisotropy_constant_MJ_per_m3": null}, "ground_state": {"method": "r²SCAN+U", "program": "dft", "energy_above_hull_meV_per_atom": 25, "magnetic_order": "ferrimagnetic"}, "notes_on_the_results": {"notes": ["None of the figures below is given as a value, since it is an oxide or a halide that comes out as a metal, which is often false and then spoils the anisotropy.", "Spin–orbit coupling is added to the collinear state by second variation. In r²SCAN the spin moments within atomic spheres are Ag −0.10, Cu 0.35, Pt −0.09, O1 0.04, O2 −0.08 μB. This calculation leaves out the U, so its moments and gap differ from the ground state's.", "The easiest direction comes out as c. Spins along a cost 1.09 meV per magnetic atom more, and along b, the hardest, 1.49. The barrier between the first two is K = 2.04 MJ/m³, to within about 0.06 from the k-points and their smearing.", "Orbital moments within atomic spheres, in second variation, with the spins along c and then along a, and positive where parallel to the atom's spin: Ag 0.018 and 0.010; Cu 0.038 and 0.015; Pt 0.045 and 0.013; O2 0.001 and 0.008 μB.", "The remaining notes are on the crystal's structure and ground state.", "The crystal comes out as a metal with its U, which suits insulators: a U favours moments, and an order of charges or orbitals that would open a gap can be missed."]}, "run_times": {"this_property": ["r²SCAN single point with force-theorem magnetic anisotropy, 4 runs (14 atoms, 245 k-points, spin-polarised): from 41 s to 2.2 min (1,960-point k-mesh for the non-self-consistent bands) on 16 vCPUs (AMD EPYC), summing to 6.2 min.", "pymatgen, Ewald sums of magnetic dipoles: 1 s on 4 vCPUs (Intel Xeon).", "Together these used 99 vCPU-minutes."]}}